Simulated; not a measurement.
{"formula": "PtSbSe4", "space_group": "C2/m", "property": "plasma frequency and Fermi velocity", "method": {"name": "r²SCAN+rVV10", "program": "The DFT code and BoltzTraP2 26.3.1", "known_error": "In our tests on 28 metals, its plasma frequencies missed the measured ones by 13% in the median and were mostly too high, most of all in the magnets Fe and FeSn, at 1.7 and 2.6 times the measured."}, "notes": ["BoltzTraP2 interpolated the bands from 431 irreducible k-points. The sums over the Fermi surface are at 300 K, without spin–orbit coupling. The plasma frequency is Drude's, unscreened. All electrons are taken to have one mean free path λ, which isn't calculated. Correlations that make electrons heavier are left out."], "structure": {"cell": {"a": 11.89, "b": 3.768, "c": 6.544, "beta": 101.05}, "sites": [["Pt", "2a", 0, 0, 0], ["Sb", "2d", 0, 0.5, 0.5], ["Se", "4i", 0.133, 0, 0.3494], ["Se", "4i", 0.3777, 0, 0.0955]], "relaxed_in": "r²SCAN+rVV10", "starting_structure": "a calculated one from the Alexandria database"}, "values": {"plasma_frequency_eV": 2.19, "rms_fermi_velocity_1e5_m_per_s": 2.68, "resistivity_times_mean_free_path_1e-16_ohm_m2": 29.2, "lowest_plasma_frequency_eV": 1.93, "highest_plasma_frequency_eV": 2.31, "resistivity_times_mean_free_path_along_best_axis_1e-16_ohm_m2": 26.2, "resistivity_times_mean_free_path_along_worst_axis_1e-16_ohm_m2": 37.5}, "ground_state": {"method": "r²SCAN+rVV10", "program": "dft", "energy_above_hull_meV_per_atom": 47, "magnetic_order": "none"}, "notes_on_the_results": {"notes": ["The plasma frequency is 1.93 eV at 10° from [101] and 2.31 across that direction, with a root mean square of 2.19. On their own k-mesh, these sums have 0.62 states per eV and atom at the Fermi level.", "The resistivity times λ is 26.2 × 10⁻¹⁶ Ω m² at 15° from [10−1], 26.3 along b and 37.5 at 18° from [101], with a harmonic mean of 29.2."]}, "run_times": {"this_property": ["r²SCAN+rVV10 single point with band energies, 3 runs (6 atoms, 384 k-points): from 10 s (bands at 164 k-points) to 12 s (bands at 431 k-points) on 16 vCPUs (AMD EPYC), summing to 33 s.", "BoltzTraP2, band interpolation and Boltzmann transport, 2 runs (6 atoms, 2 bands): 3 s (164 irreducible k-points) and 4 s (431 irreducible k-points) on 4 vCPUs (AMD EPYC).", "Together these used 9.3 vCPU-minutes."]}}